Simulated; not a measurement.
{"formula": "Cs4Tl2O", "space_group": "R-3m", "property": "magnetic ground state among collinear orders", "method": {"name": "r²SCAN", "program": "dft", "known_error": "On metals with no moment on V to Ni or in an f shell in our tests, it told rightly whether a magnet has a net moment or is an antiferromagnet in 4 of 7, gave moments to 7 of 18 that have no magnetic order, and made weak magnets' moments several times too large. Its competing phases and elements may have used one too. Put on one zero, their energies agreed within 0.13 meV per atom in nine of ten, but about one magnetic run in fifty ended in another state."}, "notes": ["The moments are spins alone, and a site's is that within a sphere whose radius is about 0.4 of its atom's shortest bond.", "The values with spin–orbit coupling rest on a further run, with no atom moved and the spins started along c. All the others leave it out.", "The ground state's two gaps alone don't show whether spin–orbit coupling has inverted the bands."], "caution": "Some of these results are doubtful; see the notes after them.", "values": {"magnetic_order": "ferromagnetic", "kind_of_order_is_decided_in_this_method": false, "net_moment_μB_per_formula_unit": 0.67, "magnetisation_T": 0.027, "site_moments_μB": {"Tl": 0.09}, "spin_polarisation_at_fermi_level_percent": -89, "whole_band_gap_of_the_insulating_spin_eV": 0.65, "with_spin_orbit": {"net_spin_moment_μB_per_formula_unit": 0.0}, "without_it_on_the_same_k_points": {"net_spin_moment_μB_per_formula_unit": 0.67}, "list_of_orders": [{"order": "parallel spins", "energy_meV_per_magnetic_atom": 0}, {"order": "no moments", "energy_meV_per_magnetic_atom": 13.2}]}, "structure": {"cell": {"a": 12.147, "c": 20.466}, "sites": [["Cs", "18h", 0.1024, 0.8976, 0.9141], ["Cs", "18h", 0.1102, 0.8898, 0.2576], ["Tl", "18h", 0.0885, 0.9115, 0.564], ["O", "3a", 0, 0, 0], ["O", "6c", 0, 0, 0.1788]], "relaxed_in": "r²SCAN", "starting_structure": "a calculated one from the Materials Project"}, "ground_state": {"method": "r²SCAN", "program": "dft", "energy_above_hull_meV_per_atom": 2}, "notes_on_the_results": {"notes": ["By their coarse meshes of k-points, the list's energies can be several meV off.", "The polarisation is averaged over about 0.1 eV, and is negative since it favours the minority spin.", "The magnetic order is undecided, since a rougher run with opposed spins, which are slight within the atomic spheres, ended near or below parallel spins and wasn't followed up. The values are for the lowest of the other states. DFT often gives a metal weak moments that the real one lacks, so this one's may not be real.", "No state is clearly lower than this one, of those found from eight collinear starts. The list's distances and energies, per Tl, are from rougher runs with fewer k-points, on the structure relaxed from parallel spins. With the two compared states relaxed and with the full k-points, the best other state lies 11.8 meV per Tl higher. Most of the moment lies outside the spheres of the atoms that count as magnetic, so these energies aren't couplings between those atoms' spins. One rougher run, whose opposed spins are slight within the atomic spheres, ended 3.2 meV per Tl above parallel spins, and isn't counted among the other states. So their lead may be smaller.", "It is a half-metal, with its gap in the majority spin. The polarisation's average reaches an edge of that gap, so the polarisation isn't a half-metal's 100% in the other spin, and the crystal may only be near one.", "The moments vanish in a run with spin–orbit coupling, so the magnetic order that is given may exist only without it."]}}